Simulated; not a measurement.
{"material": "TiPdGe on 4H-SiC(0001)", "family": "contacts to silicon carbide", "design": {"semiconductor": "4H-SiC", "face": "(0001)", "contact": "TiPdGe"}, "name": "TiPdGe on 4H-SiC(0001)", "semiconductor": "4H-SiC", "semiconductor_face": "(0001)", "contact": "TiPdGe", "contact_structure": "relaxed from COD 8102974", "contact_space_group": "P-62m", "spin": "none, so any magnetic order is left out", "terminating_element": null, "segregated_element": null, "method": "Periodic cells of alternating semiconductor and contact, each with two interfaces and its own orientation of the contact, which takes the strain. The learned potential PET-MAD chose each cell's endings and arrangement. Our DFT code then relaxed all but the semiconductor's middle in r²SCAN (PAW, 480 eV). A barrier joins r²SCAN's Fermi level to the bulk's HSE06 band edges through the electrostatic potential in that middle, with spin–orbit coupling in the valence edge. It is the named face's, and the interface energy is the mean of that face's and the opposite one's. The interface energy is against the bulk semiconductor and the strained contact, whose strain energy is the learned potential's, at the chemical potentials given, and against the pure element for any added atoms. A relaxation has settled once its forces are under 0.12 eV/Å and the next step promises under 0.03 eV, or once they are under 0.35 eV/Å and two steps have gained under 0.03 eV.", "check_against_measurements": {"summary": "This method failed its comparison with measurements on such contacts. Against 8 published barriers of cleanly laid or reacted contacts on bare 6H-SiC, it was 0.39 eV off (root mean square), and 0.18 eV too high on average. Seven more, on oxygen-covered 3C-SiC, were 0.71 eV too low. Over all 15, the difference between two contacts was 0.51 eV off, which is worse than the 0.41 eV of predicting none, and had the right sign in only 12 of 23 pairs that differ by 0.2 eV or more. Most compounds, and interface energies, are unchecked. The calculated gaps are 0.11 to 0.14 eV under the measured ones in Hara's thesis (Kyoto University). So these values are this method's, and aren't known to be a real contact's.", "properties": {}}, "notes": ["with one cell, the barrier is that of the arrangement found, and another search could give a different one", "on this polar face the barrier is rough, as the potential's slope in the semiconductor's middle is followed in a straight line to the face", "every interface is clean and at 0 K; the search lets the outer 3 to 4 Å of each crystal mix, which for a reactive metal can take up most or all of the contact, as that may be only 11 Å thick", "the search is short and can miss the lowest arrangement, and the barriers have no image lowering or band bending", "the k-mesh is shifted to leave out the zone's centre, so states at a band's very edge aren't sampled; a negative barrier means that the Fermi level lies in the band, and its size is rough", "VASP supplied the band edges' small steps from the k-mesh to the true extrema, and the spin–orbit shift", "the search could add or remove outer atoms, so the element that meets the contact needn't be the one that usually ends this face"], "electron_barrier_eV": 0.81, "hole_barrier_eV": 2.32, "hse06_band_gap_eV": 3.14, "interface_energy_J_per_m2": 0.98, "values_are": "means over the cells", "cells_without_a_result": 0, "barrier_standard_error_eV": 0.27, "barrier_standard_error_is": "from the 0.27 eV by which such a contact's cells usually scatter", "chemical_potentials_against_the_elements_eV": {"Si": -0.36, "C": -0.36, "Ti": -0.71, "Pd": -0.71, "Ge": -0.71}, "cells": [{"contact_face": "(0001)", "contact_strains_percent": [-6.7, -6.7], "area_angstrom2": 32.8, "formula": "C36Ge8Pd9Si36Ti14", "electron_barrier_eV": 0.81, "hole_barrier_eV": 2.32, "interface_energy_J_per_m2": 0.98, "rough_electron_barrier_at_the_opposite_face_eV": 0.43, "k_mesh": [6, 6, 1], "largest_force_eV_per_angstrom": 0.095, "relaxation_settled": true, "thickest_mixed_layer_angstrom": 0.0, "contact_atoms": 31, "contact_atoms_over_3.6_angstrom_from_the_semiconductors": 23, "structure_from_the_learned_potential": {"lattice_angstrom": [[6.152, 0.0, 0.0], [-3.076, 5.327, 0.0], [-1.536, -0.882, 36.642]], "species": ["Pd", "Pd", "Pd", "Ge", "Ge", "Ti", "Ti", "Ti", "Ti", "C", "C", "C", "C", "Si", "Si", "Si", "Si", "C", "C", "C", "C", "Si", "Si", "Si", "Si", "C", "C", "C", "C", "Si", "Si", "Si", "Si", "C", "C", "C", "C", "Si", "Si", "Si", "Si", "C", "C", "C", "C", "Si", "Si", "Si", "Si", "C", "C", "C", "C", "Si", "Si", "Si", "Si", "C", "C", "C", "C", "Si", "Si", "Si", "Si", "C", "C", "C", "C", "Si", "Si", "Si", "Si", "C", "C", "C", "C", "Si", "Si", "Si", "Si", "Ti", "Ti", "Ti", "Ti", "Ge", "Ge", "Pd", "Pd", "Pd", "Ti", "Ti", "Ti", "Ge", "Ge", "Ge", "Pd", "Pd", "Pd", "Ti", "Ti", "Ti", "Ge"], "cartesian_positions_angstrom": [[0.763, 2.236, -14.097], [0.752, 4.867, -14.098], [-1.519, 3.542, -14.1], [3.074, 5.323, -14.06], [3.076, 1.773, -14.026], [1.564, 0.792, -11.97], [4.683, 0.953, -11.971], [2.986, 3.573, -11.97], [0.001, 3.546, -11.812], [3.081, 0.002, -10.408], [4.607, 2.663, -10.407], [1.54, 2.655, -10.406], [-3.076, 5.326, -10.398], [3.077, 1.772, -9.753], [0.005, 1.764, -9.74], [1.545, 4.446, -9.74], [-1.548, 4.438, -9.74], [3.075, 1.773, -7.877], [1.537, 4.436, -7.872], [-0.001, 1.774, -7.872], [-1.538, 4.437, -7.872], [1.539, 0.886, -7.233], [4.612, 0.886, -7.233], [3.076, 3.547, -7.233], [-0.0, 3.549, -7.232], [0.0, 3.551, -5.353], [1.538, 0.887, -5.353], [3.076, 3.551, -5.353], [4.614, 0.887, -5.353], [1.538, 4.439, -4.718], [3.076, 1.775, -4.718], [-1.538, 4.439, -4.718], [-0.0, 1.775, -4.718], [1.538, 4.44, -2.836], [3.076, 1.776, -2.836], [-1.538, 4.44, -2.836], [0.0, 1.776, -2.836], [0.0, 0.0, -2.205], [-1.538, 2.664, -2.205], [3.076, 0.0, -2.205], [1.538, 2.664, -2.205], [0.0, 0.0, -0.312], [-1.538, 2.664, -0.312], [3.076, 0.0, -0.312], [1.538, 2.664, -0.312], [1.538, 4.44, 0.312], [3.076, 1.776, 0.312], [-1.538, 4.44, 0.312], [0.0, 1.776, 0.312], [1.538, 4.44, 2.199], [3.076, 1.776, 2.199], [-1.538, 4.44, 2.199], [0.0, 1.776, 2.199], [0.0, 3.552, 2.83], [1.538, 0.888, 2.83], [3.076, 3.552, 2.83], [4.614, 0.888, 2.83], [0.001, 3.551, 4.732], [1.539, 0.888, 4.732], [3.077, 3.553, 4.731], [4.614, 0.888, 4.732], [1.539, 4.44, 5.345], [3.076, 1.777, 5.346], [-1.536, 4.44, 5.346], [0.0, 1.775, 5.346], [1.54, 4.441, 7.246], [0.0, 1.774, 7.248], [-1.533, 4.441, 7.248], [3.076, 1.78, 7.248], [-3.073, 5.325, 7.864], [1.535, 2.666, 7.864], [0.004, 5.332, 7.864], [-1.536, 2.665, 7.866], [3.078, 5.317, 9.771], [4.611, 2.666, 9.772], [3.081, 0.012, 9.772], [1.522, 2.668, 9.772], [-0.004, 1.759, 10.364], [-1.523, 4.448, 10.365], [3.059, 1.788, 10.365], [1.536, 4.441, 10.375], [-1.537, 2.666, 12.228], [1.453, 2.676, 12.334], [3.133, 0.076, 12.335], [3.114, 5.25, 12.334], [1.539, 0.891, 14.417], [1.538, 4.439, 14.446], [-0.777, 3.98, 14.472], [5.37, 1.348, 14.477], [3.098, 2.666, 14.477], [1.096, 2.664, 16.49], [3.299, 0.389, 16.49], [3.3, 4.943, 16.49], [-1.534, 2.665, 16.491], [1.538, 4.44, 18.512], [1.538, 0.891, 18.509], [-0.767, 4.001, 18.509], [5.384, 1.33, 18.507], [3.075, 2.666, 18.51], [1.105, 2.66, 20.532], [3.292, 0.384, 20.532], [3.298, 4.952, 20.533], [-1.533, 2.663, 20.531]]}, "structure_relaxed_in_r2scan": {"lattice_angstrom": [[6.152, 0.0, 0.0], [-3.076, 5.327, 0.0], [-1.537, -0.885, 36.547]], "species": ["Pd", "Pd", "Pd", "Ge", "Ge", "Ti", "Ti", "Ti", "Ti", "C", "C", "C", "C", "Si", "Si", "Si", "Si", "C", "C", "C", "C", "Si", "Si", "Si", "Si", "C", "C", "C", "C", "Si", "Si", "Si", "Si", "C", "C", "C", "C", "Si", "Si", "Si", "Si", "C", "C", "C", "C", "Si", "Si", "Si", "Si", "C", "C", "C", "C", "Si", "Si", "Si", "Si", "C", "C", "C", "C", "Si", "Si", "Si", "Si", "C", "C", "C", "C", "Si", "Si", "Si", "Si", "C", "C", "C", "C", "Si", "Si", "Si", "Si", "Ti", "Ti", "Ti", "Ti", "Ge", "Ge", "Pd", "Pd", "Pd", "Ti", "Ti", "Ti", "Ge", "Ge", "Ge", "Pd", "Pd", "Pd", "Ti", "Ti", "Ti", "Ge"], "cartesian_positions_angstrom": [[0.767, 2.236, -14.046], [0.76, 4.872, -14.046], [-1.523, 3.547, -14.043], [3.077, 5.329, -14.035], [3.078, 1.774, -13.969], [1.548, 0.806, -11.905], [4.679, 0.937, -11.906], [3.0, 3.582, -11.906], [0.002, 3.55, -11.79], [3.078, 0.01, -10.392], [4.604, 2.661, -10.392], [1.546, 2.656, -10.392], [-3.076, 5.327, -10.395], [3.076, 1.776, -9.749], [0.003, 1.766, -9.759], [1.545, 4.447, -9.759], [-1.548, 4.442, -9.758], [3.076, 1.776, -7.868], [1.538, 4.44, -7.876], [0.0, 1.775, -7.876], [-1.538, 4.439, -7.876], [1.539, 0.888, -7.242], [4.613, 0.888, -7.242], [3.076, 3.551, -7.242], [0.0, 3.551, -7.245], [-0.0, 3.551, -5.353], [1.537, 0.887, -5.351], [3.076, 3.552, -5.351], [4.614, 0.887, -5.351], [1.538, 4.439, -4.722], [3.076, 1.776, -4.722], [-1.538, 4.439, -4.722], [-0.0, 1.776, -4.722], [1.538, 4.44, -2.836], [3.076, 1.776, -2.836], [-1.538, 4.44, -2.836], [0.0, 1.776, -2.836], [0.0, 0.0, -2.205], [-1.538, 2.664, -2.205], [3.076, 0.0, -2.205], [1.538, 2.664, -2.205], [0.0, 0.0, -0.312], [-1.538, 2.664, -0.312], [3.076, 0.0, -0.312], [1.538, 2.664, -0.312], [1.538, 4.44, 0.312], [3.076, 1.776, 0.312], [-1.538, 4.44, 0.312], [0.0, 1.776, 0.312], [1.538, 4.44, 2.199], [3.076, 1.776, 2.199], [-1.538, 4.44, 2.199], [0.0, 1.776, 2.199], [0.0, 3.552, 2.83], [1.538, 0.888, 2.83], [3.076, 3.552, 2.83], [4.614, 0.888, 2.83], [0.001, 3.551, 4.725], [1.538, 0.888, 4.727], [3.076, 3.553, 4.725], [4.612, 0.888, 4.725], [1.538, 4.44, 5.349], [3.076, 1.778, 5.35], [-1.536, 4.439, 5.35], [-0.002, 1.775, 5.35], [1.538, 4.44, 7.239], [-0.004, 1.773, 7.242], [-1.533, 4.438, 7.242], [3.075, 1.78, 7.242], [-3.073, 5.322, 7.869], [1.532, 2.664, 7.869], [0.004, 5.333, 7.869], [-1.538, 2.664, 7.88], [3.085, 5.311, 9.758], [4.613, 2.664, 9.779], [3.086, 0.016, 9.757], [1.519, 2.665, 9.757], [-0.002, 1.75, 10.387], [-1.514, 4.453, 10.388], [3.052, 1.79, 10.387], [1.538, 4.44, 10.398], [-1.539, 2.663, 12.233], [1.45, 2.678, 12.325], [3.134, 0.07, 12.325], [3.109, 5.242, 12.326], [1.543, 0.89, 14.404], [1.537, 4.445, 14.431], [-0.778, 3.98, 14.463], [5.377, 1.351, 14.466], [3.094, 2.67, 14.465], [1.088, 2.661, 16.47], [3.298, 0.394, 16.477], [3.305, 4.94, 16.471], [-1.537, 2.665, 16.487], [1.54, 4.439, 18.48], [1.535, 0.89, 18.481], [-0.762, 4.008, 18.48], [5.386, 1.324, 18.484], [3.066, 2.662, 18.483], [1.085, 2.658, 20.489], [3.298, 0.4, 20.485], [3.307, 4.937, 20.488], [-1.536, 2.668, 20.483]]}}], "notes_on_the_results": {"notes": ["the chemical potentials given are in the middle of the range that the two crystals allow; the search could add or remove atoms at those, as if from a reservoir, and the interface energy includes what that gained; had the two crystals been their only source, with pure elements left over, the same cells would give about 2.9 J/m², or less if those elements reacted in turn"]}, "run_times": ["structure search with the learned potential PET-MAD, 2 runs (103 to 205 atoms): 729 to 1,069 s each on 16 vCPUs (AMD EPYC).", "r²SCAN relaxation in our DFT code (103 atoms): 165 s on 16 vCPUs (AMD EPYC).", "r²SCAN single point in our DFT code (103 atoms): 261 s on 16 vCPUs (AMD EPYC)."]}